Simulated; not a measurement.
{"formula": "Ba2LaTaO6", "space_group": "C2/m", "property": "shifts of the vibrations at Γ with pressure", "method": {"name": "harmonic modes at Γ, from force constants by perturbation theory in r²SCAN, in cells with 2% less and more volume, with the shape and atoms relaxed", "program": "The DFT code, with our own scripts for the modes and their slopes", "known_error": "In our tests on 14 insulators without moments, half of 62 measured slopes, all under 10 cm⁻¹ per GPa, were met within 0.4, and nine in ten within 1.1."}, "notes": ["A Grüneisen parameter is −d ln ν/d ln V, and a slope is that times the frequency over the bulk modulus, both at zero pressure and 0 K.", "In our tests, two codes' Grüneisen parameters differed by up to 0.15 for lines above 170 cm⁻¹, and mostly by up to 0.4 for those from 90 to 150, and none under 90 was compared. For a line near 90 cm⁻¹ that pressure softens fast, they were −5.9 and −4.4.", "Polar modes are taken at their transverse frequencies.", "The cell's angles change too, so the axes' changes needn't add up to the volume's.", "Wavevectors q are in the reciprocal axes of the conventional cell.", "The values leave out spin–orbit coupling.", "The remaining notes are on the crystal's structure and ground state.", "In a wide-gap oxide of Ti, V, Nb, Ta, Mo or W, the gap in r²SCAN is typically 0 to 15% below the measured edge of absorption, by our tests."], "caution": "Some of these results are doubtful; see the notes after them.", "structure": {"cell": {"a": 10.533, "b": 6.094, "c": 6.169, "beta": 125.14}, "sites": [["Ba", "4i", 0.2479, 0, 0.7412], ["La", "2a", 0, 0, 0], ["Ta", "2d", 0, 0.5, 0.5], ["O", "4i", 0.2738, 0, 0.2023], ["O", "8j", 0.0394, 0.269, 0.3145]], "relaxed_in": "r²SCAN", "starting_structure": "a calculated one from the Materials Project"}, "values": {"highest_mode_slope_cm-1_per_GPa": 6.2, "highest_mode_gruneisen_parameter": 1.04, "least_gruneisen_parameter_of_modes_from_50_cm-1": 0.0, "modes": [{"frequency_cm-1": 62, "symmetry": "Bg", "allowed_in": "Raman", "gruneisen_parameter": 6.1, "slope_cm-1_per_GPa": 2.9, "kinetic_energy_and_motion": "O 93%; turns TaO₆ groups"}, {"frequency_cm-1": 65, "symmetry": "Bg", "allowed_in": "Raman", "gruneisen_parameter": 1.9, "slope_cm-1_per_GPa": 0.9, "kinetic_energy_and_motion": "O 74%, Ba 26%; turns TaO₆ groups"}, {"frequency_cm-1": 86, "symmetry": "Au", "allowed_in": "infrared", "gruneisen_parameter": 4.9, "slope_cm-1_per_GPa": 3.2, "kinetic_energy_and_motion": "Ba 51%, O 33%"}, {"frequency_cm-1": 98, "symmetry": "Ag", "allowed_in": "Raman", "gruneisen_parameter": 2.9, "slope_cm-1_per_GPa": 2.2, "kinetic_energy_and_motion": "Ba 99%"}, {"frequency_cm-1": 104, "symmetry": "Bu", "allowed_in": "infrared", "gruneisen_parameter": 4.1, "slope_cm-1_per_GPa": 3.2, "kinetic_energy_and_motion": "Ba 57%, O 21%, Ta 17%"}, {"frequency_cm-1": 105, "symmetry": "Bg", "allowed_in": "Raman", "gruneisen_parameter": 2.8, "slope_cm-1_per_GPa": 2.3, "kinetic_energy_and_motion": "Ba 65%, O 35%"}, {"frequency_cm-1": 109, "symmetry": "Ag", "allowed_in": "Raman", "gruneisen_parameter": 3.0, "slope_cm-1_per_GPa": 2.5, "kinetic_energy_and_motion": "Ba 98%"}, {"frequency_cm-1": 119, "symmetry": "Bu", "allowed_in": "infrared", "gruneisen_parameter": 3.3, "slope_cm-1_per_GPa": 3.0, "kinetic_energy_and_motion": "Ba 59%, Ta 21%"}, {"frequency_cm-1": 148, "symmetry": "Bu", "allowed_in": "infrared", "gruneisen_parameter": 1.4, "slope_cm-1_per_GPa": 1.6, "kinetic_energy_and_motion": "La 62%, O 31%"}, {"frequency_cm-1": 149, "symmetry": "Au", "allowed_in": "infrared", "gruneisen_parameter": 0.0, "slope_cm-1_per_GPa": 0.1, "kinetic_energy_and_motion": "La 59%, O 33%"}, {"frequency_cm-1": 164, "symmetry": "Bu", "allowed_in": "infrared", "gruneisen_parameter": 2.2, "slope_cm-1_per_GPa": 2.7, "kinetic_energy_and_motion": "La 57%, O 34%"}, {"frequency_cm-1": 172, "symmetry": "Au", "allowed_in": "infrared", "gruneisen_parameter": 0.1, "slope_cm-1_per_GPa": 0.1, "kinetic_energy_and_motion": "O 93%; bends TaO₆ groups"}, {"frequency_cm-1": 201, "symmetry": "Ag", "allowed_in": "Raman", "gruneisen_parameter": 2.93, "slope_cm-1_per_GPa": 4.5, "kinetic_energy_and_motion": "O 98%; turns TaO₆ groups"}, {"frequency_cm-1": 202, "symmetry": "Au", "allowed_in": "infrared", "gruneisen_parameter": 0.86, "slope_cm-1_per_GPa": 1.3, "kinetic_energy_and_motion": "O 95%; bends TaO₆ groups"}, {"frequency_cm-1": 240, "symmetry": "Bu", "allowed_in": "infrared", "gruneisen_parameter": 1.14, "slope_cm-1_per_GPa": 2.1, "kinetic_energy_and_motion": "O 74%, Ta 22%; bends TaO₆ groups"}, {"frequency_cm-1": 242, "symmetry": "Au", "allowed_in": "infrared", "gruneisen_parameter": 0.76, "slope_cm-1_per_GPa": 1.4, "kinetic_energy_and_motion": "Ta 55%, O 33%; bends TaO₆ groups"}, {"frequency_cm-1": 250, "symmetry": "Bu", "allowed_in": "infrared", "gruneisen_parameter": 1.09, "slope_cm-1_per_GPa": 2.1, "kinetic_energy_and_motion": "Ta 50%, O 36%; bends TaO₆ groups"}, {"frequency_cm-1": 268, "symmetry": "Bu", "allowed_in": "infrared", "gruneisen_parameter": 1.83, "slope_cm-1_per_GPa": 3.8, "kinetic_energy_and_motion": "O 69%, Ta 24%; bends TaO₆ groups"}, {"frequency_cm-1": 362, "symmetry": "Bg", "allowed_in": "Raman", "gruneisen_parameter": 0.28, "slope_cm-1_per_GPa": 0.8, "kinetic_energy_and_motion": "O 99%; bends TaO₆ groups"}, {"frequency_cm-1": 367, "symmetry": "Ag", "allowed_in": "Raman", "gruneisen_parameter": 0.4, "slope_cm-1_per_GPa": 1.1, "kinetic_energy_and_motion": "O 99%; bends TaO₆ groups"}, {"frequency_cm-1": 384, "symmetry": "Ag", "allowed_in": "Raman", "gruneisen_parameter": 0.74, "slope_cm-1_per_GPa": 2.2, "kinetic_energy_and_motion": "O 100%; bends TaO₆ groups"}, {"frequency_cm-1": 465, "symmetry": "Bu", "allowed_in": "infrared", "gruneisen_parameter": 1.77, "slope_cm-1_per_GPa": 6.3, "kinetic_energy_and_motion": "O 99%; stretches Ta–O antisymmetrically"}, {"frequency_cm-1": 469, "symmetry": "Au", "allowed_in": "infrared", "gruneisen_parameter": 1.69, "slope_cm-1_per_GPa": 6.0, "kinetic_energy_and_motion": "O 99%; stretches Ta–O antisymmetrically"}, {"frequency_cm-1": 484, "symmetry": "Bu", "allowed_in": "infrared", "gruneisen_parameter": 1.74, "slope_cm-1_per_GPa": 6.4, "kinetic_energy_and_motion": "O 99%; stretches Ta–O antisymmetrically"}, {"frequency_cm-1": 526, "symmetry": "Ag", "allowed_in": "Raman", "gruneisen_parameter": 1.92, "slope_cm-1_per_GPa": 7.7, "kinetic_energy_and_motion": "O 100%; stretches Ta–O antisymmetrically"}, {"frequency_cm-1": 530, "symmetry": "Bg", "allowed_in": "Raman", "gruneisen_parameter": 1.86, "slope_cm-1_per_GPa": 7.5, "kinetic_energy_and_motion": "O 100%; stretches Ta–O antisymmetrically"}, {"frequency_cm-1": 784, "symmetry": "Ag", "allowed_in": "Raman", "gruneisen_parameter": 1.04, "slope_cm-1_per_GPa": 6.2, "kinetic_energy_and_motion": "O 100%; stretches Ta–O symmetrically"}], "bulk_modulus_GPa": 131, "percent_change_of_axes_for_1_percent_of_volume": {"a": 0.34, "b": 0.38, "c": 0.25}}, "ground_state": {"method": "r²SCAN", "program": "dft", "energy_above_hull_meV_per_atom": 0, "magnetic_order": "none"}, "notes_on_the_results": {"notes": ["Its harmonic spectrum, by frozen waves, leaves it unsettled whether any mode is imaginary. The lowest came out at 10i cm⁻¹ at q = (2/3, 0, 0)."]}, "run_times": {"this_property": ["r²SCAN relaxation in a fixed cell, 7 runs (10 atoms, 6×6×6 k-mesh): from 9 s (3 steps) to 13 s (4 steps) on 16 vCPUs (AMD EPYC), summing to 78 s.", "r²SCAN DFPT Γ-point phonons with their ground state, 3 runs (10 atoms, 60 k-points): 13 to 14 s each on 16 vCPUs (AMD EPYC), summing to 41 s.", "Together these used 32 vCPU-minutes."]}}